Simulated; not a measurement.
{"formula": "C12H9AgN4O3", "space_group": "P-1", "property": "Bader charges", "method": {"name": "r²SCAN+rVV10, with Bader's analysis of the density", "program": "our DFT code", "known_error": "In our tests on over 100 crystals, our DFT code's and VASP's mean charges of an element differed by 0.01 e in the median, and by about 0.3 e at most, in perchlorates, where our DFT code's match a calculation with all the electrons."}, "notes": ["Sites are numbered by element in the order of the structure's list, and are given only where an element's atoms differ by 0.05 e or more.", "A Bader charge is not an oxidation state: in a salt it's usually smaller, and in an alloy it also counts how the atoms share the space.", "Our own script averages the atoms' charges, and gives any maximum of the density on a bond between two like atoms of a non-metal or metalloid to those atoms.", "The remaining notes are on the crystal's structure and ground state.", "r²SCAN+rVV10 puts Cu's and Ag's filled d levels too high, so such a compound's gap is typically 0.6 to 1.1 eV too narrow, and can close."], "structure": {"cell": {"a": 8.077, "b": 9.012, "c": 9.704, "alpha": 106.96, "beta": 95.35, "gamma": 116.88}, "sites": [["Ag", "2i", 0.2, 0.4055, 0.3302], ["C", "2i", 0.1003, 0.9987, 0.8602], ["C", "2i", 0.1072, 0.0175, 0.3101], ["C", "2i", 0.1446, 0.1755, 0.882], ["C", "2i", 0.2137, 0.9665, 0.9514], ["C", "2i", 0.2496, 0.9795, 0.5262], ["C", "2i", 0.2623, 0.0826, 0.4401], ["C", "2i", 0.2971, 0.3241, 0.9963], ["C", "2i", 0.369, 0.1149, 0.0631], ["C", "2i", 0.3981, 0.0503, 0.652], ["C", "2i", 0.4095, 0.2908, 0.0862], ["C", "2i", 0.4275, 0.2504, 0.4831], ["C", "2i", 0.4464, 0.7788, 0.3103], ["O", "2i", 0.0207, 0.465, 0.7463], ["O", "2i", 0.1618, 0.6503, 0.6376], ["O", "2i", 0.2132, 0.4284, 0.6152], ["N", "2i", 0.0111, 0.1601, 0.7725], ["N", "2i", 0.0582, 0.1186, 0.2599], ["N", "2i", 0.1338, 0.5161, 0.6656], ["N", "2i", 0.4314, 0.6807, 0.3941], ["H", "2i", 0.0077, 0.2664, 0.7548], ["H", "2i", 0.1246, 0.8478, 0.4975], ["H", "2i", 0.1811, 0.8304, 0.9331], ["H", "2i", 0.3285, 0.4593, 0.013], ["H", "2i", 0.3283, 0.7177, 0.2117], ["H", "2i", 0.3909, 0.9733, 0.7206], ["H", "2i", 0.462, 0.0964, 0.1358], ["H", "2i", 0.4481, 0.3317, 0.4158], ["H", "2i", 0.4696, 0.5971, 0.8234]], "relaxed_in": "r²SCAN+rVV10", "starting_structure": "a measured one from the Crystallography Open Database"}, "values": {"mean_charges_e": {"Ag": 0.64, "C": 0.25, "O": -0.58, "N": -0.76, "H": 0.13}, "charges_of_unlike_sites_e": {"C1": 0.45, "C2": 1.09, "C3": 0.41, "C4": -0.02, "C5": -0.02, "C6": 0.02, "C7": -0.01, "C8": -0.03, "C9": 0.0, "C10": -0.05, "C11": 0.58, "C12": 0.53, "O1": -0.62, "O2": -0.55, "O3": -0.57, "N1": -1.36, "N2": -1.26, "N3": 0.87, "N4": -1.3, "H1": 0.54, "H2": 0.12, "H3": 0.08, "H4": 0.07, "H5": 0.08, "H6": 0.1, "H7": 0.04, "H8": 0.1, "H9": 0.08}, "mean_basin_volumes_Å3": {"Ag": 20.5, "C": 9.8, "O": 15.3, "N": 11.4, "H": 5.7}}, "ground_state": {"method": "r²SCAN+rVV10", "program": "our DFT code", "energy_above_hull_meV_per_atom": 345, "magnetic_order": "none"}, "notes_on_the_results": {"notes": ["The basins leave out 3% of the cell, where the density is under 0.001 electrons per bohr³."]}, "run_times": {"this_property": ["Our DFT code, r²SCAN+rVV10 single point with Bader charges (58 atoms, 80 k-points): 45 s on 16 vCPUs (AMD EPYC)."]}}